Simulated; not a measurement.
{"formula": "CoBO3", "space_group": "R-3c", "property": "point defect", "of": {"defect": "S on O's site"}, "method": {"name": "HSE06 supercell at one k-point, with the atoms held where r²SCAN left them after a search in PBEsol, and corrected for its size", "program": "VASP 6.6.1, with our DFT code for the band gap and the permittivities, and pydefect 0.10.1 for the correction"}, "notes": ["An electron that might trap itself beside it wasn't sought. Only the nearest neighbours are listed, so longer bonds may be left out. The host's Co may turn high-spin beside a defect, which wasn't sought, so lower states may have been missed.", "HSE06 may make the gap of a non-magnetic compound of Co far too wide, as it does pyrite's by over 1 eV, so levels may lie nearer one edge or both than is given.", "The remaining notes are on the crystal's structure and ground state.", "The gap in r²SCAN is typically 20 to 30% too narrow, by our tests."], "caution": "Some of these results are doubtful; see the notes after them.", "values": {"host_band_gap_eV": 3.27, "stable_charges": [1, 0], "transition_levels": [{"charges": "+1/0", "above_valence_band_eV": 1.4, "below_conduction_band_eV": 1.87}]}, "structure": {"cell": {"a": 4.448, "c": 13.652}, "sites": [["Co", "6b", 0, 0, 0], ["B", "6a", 0, 0, 0.25], ["O", "18e", 0.3086, 0, 0.25]], "relaxed_in": "r²SCAN", "starting_structure": "a calculated one from the Open Quantum Materials Database"}, "ground_state": {"method": "r²SCAN", "program": "our DFT code", "energy_above_hull_meV_per_atom": 42, "magnetic_order": "none"}, "notes_on_the_results": {"notes": ["Charges from +2 to −2 were calculated, in a supercell of 110 atoms whose images lie 9.5 Å apart. There, at one mean-value k-point, away from Γ, VASP relaxed 16 defect structures with PBEsol, and then, with r²SCAN, the best at each charge that the defect held. A relaxation stops, often at its first step in the second functional, once it is predicted to gain under 4 meV more in the first or 8 meV in the second, and that gain is counted. One that runs out of steps may have up to 50 meV left. The size correction (after Kumagai and Oba) uses a static permittivity of 8.8.", "VASP then ran HSE06 on four of the defect's structures and on the perfect cell, with the atoms held. Those are the states that were stable in r²SCAN or might become so, and the hybrid hasn't tested any other charge. The valence-band top is the perfect cell's highest level, moved by r²SCAN's step from its k-point to the true top, and the gap of 3.3 eV is HSE06's by our DFT code.", "As the Fermi level rises through the gap, the defect's charge goes from +1 to 0. (+1/0) lies 1.40 eV above the valence-band top and 1.87 eV below the conduction-band bottom. No negative state was found to be stable in the gap.", "Counting from the valence-band top, the study from r²SCAN's energies, in the same gap, has (+2/+1) at 0.77 eV; (+1/0) at 1.79 eV.", "At a charge of 0, it has 1 B at 1.74 Å and 2 Co at 2.03 Å, where O had 1 B at 1.37 Å and 2 Co at 1.92 Å. At a charge of +1, with one unpaired electron and 55% of the atoms' spin on one S, it has 1 B at 1.78 Å and 2 Co at 2.02 Å, where O had 1 B at 1.37 Å and 2 Co at 1.92 Å.", "At a charge of +1, HSE06 leaves a force of 1.0 eV/Å, net of any in the perfect cell, on an atom, so that state might gain up to some tenths of an eV by relaxing."], "on_the_method": {"known_error": "This sort of defect wasn't checked systematically, but donors' levels deeper than 0.1 eV were 0.3 eV from measured ones on average, and anion vacancies' 0.5 eV."}}, "run_times": {"this_property": ["Our DFT code, r²SCAN single point (10 atoms, 100 k-points): 5 s on 4 vCPUs (Intel Xeon).", "Our DFT code, HSE06 single point with band energies (10 atoms, 200 k-points, bands at 2 k-points): 50 s on 16 vCPUs (Intel Xeon).", "Our DFT code, r²SCAN single point with band energies (10 atoms, 245 k-points, bands at 4 k-points): 5 s on 4 vCPUs (Intel Xeon).", "Our DFT code, r²SCAN DFPT Γ-point phonons, permittivity and Born charges with their ground state (10 atoms, 320 k-points, further k-points of its own for the field's response): 26 s on 16 vCPUs (Intel Xeon).", "pydefect, finite-size charge corrections, 26 runs: 2 to 4 s each on 4 vCPUs, summing to 71 s.", "Its runs, timed or not, include those on the perfect crystal, and the semilocal search for the defect's structures."]}}